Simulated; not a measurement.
{"formula": "CsAu2F7", "space_group": "C2/c", "property": "point defect", "of": {"defect": "interstitial Cs"}, "method": {"name": "r²SCAN supercell at one k-point, searched from several starting structures in PBEsol, corrected for its size, and set against HSE06's band edges", "program": "VASP 6.6.1, with our DFT code for the band edges and the permittivity, and pydefect 0.10.1 for the correction"}, "notes": ["Charges from +1 to −1 were calculated, in a supercell of 80 atoms whose images lie 11.5 Å apart. There, at one mean-value k-point, away from Γ, VASP relaxed four defect structures with PBEsol, and then, with r²SCAN, the best at each charge that the defect held. A relaxation stops, often at its first step in the second functional, once it is predicted to gain under 4 meV more in the first or 8 meV in the second, and that gain is counted. One that runs out of steps may have up to 50 meV left. The size correction (after Kumagai and Oba) uses a static permittivity of 4.0 to 5.3 by axis.", "The band edges are HSE06's, by our DFT code, 4.0 eV apart. Aligned by the mean electrostatic potential, HSE06's valence-band top lies 1.06 eV below r²SCAN's, and its conduction-band bottom 0.64 eV above r²SCAN's, whose gap is 2.30 eV with the supercell's settings. These values leave out spin–orbit coupling, which narrows the ground state's gap by 0.13 eV. Unless it is said below, a deep level stays put while those edges move, so its depth changes by that edge's shift.", "Only its likeliest places were calculated, so a lower one may have been missed.", "The remaining notes are on the crystal's structure and ground state.", "In our tests on compounds of Rh, Ir, Pd, Pt or Au with oxygen or a halogen, the gap in r²SCAN was typically 30 to 50% narrower than HSE06's, which may itself be too wide.", "With spin–orbit coupling a gap in r²SCAN is usually too narrow, so it needn't be nearer the real one than the gap without."], "caution": "Some of these results are doubtful; see the notes after them.", "structure": {"cell": {"a": 11.452, "b": 10.803, "c": 7.464, "beta": 125.14}, "sites": [["Cs", "4e", 0, 0.193, 0.25], ["Au", "8f", 0.1868, 0.3999, 0.8533], ["F", "4e", 0, 0.6805, 0.25], ["F", "8f", 0.1322, 0.0333, 0.0486], ["F", "8f", 0.1421, 0.453, 0.4478], ["F", "8f", 0.2328, 0.2509, 0.7628]], "relaxed_in": "r²SCAN", "starting_structure": "a calculated one from the Materials Project"}, "values": {"stable_charges": null, "transition_levels": null, "formation_energy_with_fermi_level_at_valence_band_top_eV": null, "formation_energy_with_fermi_level_in_mid_gap_eV": null}, "ground_state": {"method": "r²SCAN", "program": "our DFT code", "energy_above_hull_meV_per_atom": 0, "magnetic_order": "none"}, "notes_on_the_results": {"notes": ["The defect's levels aren't settled, since at a charge of +1 and −1 the whole cell rearranged. Started from the same rearrangement, the perfect supercell gains nothing that matters in PBEsol, so the rearrangement is the defect's own, and reaches too far for this cell.", "These further numbers aren't settled. States at a charge of +1 and −1 aren't counted, since the whole cell rearranged. If they are counted, then by r²SCAN's own states, at +1 and −1, the charge is +1 throughout the gap, and the uncounted state at a charge of −1 misses being stable by 0.11 eV. A carrier in a wide orbital is counted from its band edge there, and moves with it from r²SCAN to HSE06. The energy of so spread an electron depends on the cell. At its one k-point, the perfect crystal's lowest empty level lies 0.00 eV above the conduction-band bottom. The formation energy in mid-gap is then 1.80 eV, under the conditions of growth that favour the defect most."], "on_the_method": {"known_error": "This sort of defect wasn't checked systematically, but donors' levels deeper than 0.1 eV were 0.4 eV from measured ones on average, and anion vacancies' 0.6 eV; formation energies were 0.5 eV off for Schottky and Frenkel pairs, nearly all in halides, and a like calculation of neutral oxygen vacancies was 0.8 eV off."}}, "run_times": {"this_property": ["Our DFT code, r²SCAN single point (20 atoms, 3×3×3 k-mesh): 12 s on 4 vCPUs (Intel Xeon).", "Our DFT code, HSE06 single point with band energies (20 atoms, 3×3×3 k-mesh, bands at 6 k-points): 2.6 min on 16 vCPUs (AMD EPYC).", "Our DFT code, r²SCAN single point with band energies (20 atoms, 48 k-points, bands at 4 k-points): 27 s on 4 vCPUs (Intel Xeon).", "Our DFT code, r²SCAN DFPT Γ-point phonons, permittivity and Born charges with their ground state (20 atoms, 45 k-points, further k-points of its own for the field's response): 76 s on 16 vCPUs (AMD EPYC).", "pydefect, finite-size charge corrections, 5 runs: 2 to 4 s each on 4 vCPUs (Intel Xeon), summing to 12 s.", "Its runs, timed or not, include those on the perfect crystal, and any on an element, but not those behind its hull of competing phases."]}}